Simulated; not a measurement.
{"formula": "CaScAu4Ga2", "space_group": "R-3m", "property": "Bader charges", "method": {"name": "r²SCAN, with Bader's analysis of the density", "program": "our DFT code", "known_error": "In our tests on over 100 crystals, our DFT code's and VASP's mean charges of an element differed by 0.01 e in the median, and by about 0.3 e at most, in perchlorates, where our DFT code's match a calculation with all the electrons."}, "notes": ["Sites are numbered by element in the order of the structure's list, and are given only where an element's atoms differ by 0.05 e or more.", "A Bader charge is not an oxidation state: in a salt it's usually smaller, and in an alloy it also counts how the atoms share the space.", "Our own script averages the atoms' charges, and gives any maximum of the density on a bond between two like atoms of a non-metal or metalloid to those atoms.", "Electrons between the atoms, as in an electride, count as an atom's unless the density has a maximum there.", "The values leave out spin–orbit coupling."], "values": {"mean_charges_e": {"Ca": 1.43, "Sc": 1.67, "Au": -0.97, "Ga": 0.39}, "charges_of_unlike_sites_e": {"Au1": -0.95, "Au2": -1.0}, "mean_basin_volumes_Å3": {"Ca": 13.0, "Sc": 10.2, "Au": 24.6, "Ga": 15.9}}, "structure": {"cell": {"a": 4.569, "c": 25.453}, "sites": [["Ca", "3a", 0, 0, 0], ["Sc", "3b", 0, 0, 0.5], ["Au", "6c", 0, 0, 0.125], ["Au", "6c", 0, 0, 0.3922], ["Ga", "6c", 0, 0, 0.2458]], "relaxed_in": "r²SCAN", "starting_structure": "a calculated one from the Alexandria database"}, "ground_state": {"method": "r²SCAN", "program": "our DFT code", "energy_above_hull_meV_per_atom": 116, "magnetic_order": "none"}, "run_times": {"this_property": ["Our DFT code, r²SCAN single point with Bader charges (8 atoms, 722 k-points): 23 s on 4 vCPUs (AMD EPYC)."]}}